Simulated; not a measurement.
{"formula": "Rb2BaPa2S7", "space_group": "I4/mmm", "property": "Bader charges", "method": {"name": "r²SCAN+rVV10, with Bader's analysis of the density", "program": "our DFT code", "known_error": "In our tests on over 100 crystals, our DFT code's and VASP's mean charges of an element differed by 0.01 e in the median, and by about 0.3 e at most, in perchlorates, where our DFT code's match a calculation with all the electrons."}, "notes": ["Sites are numbered by element in the order of the structure's list, and are given only where an element's atoms differ by 0.05 e or more.", "A Bader charge is not an oxidation state: in a salt it's usually smaller, and in an alloy it also counts how the atoms share the space.", "Our own script averages the atoms' charges, and gives any maximum of the density on a bond between two like atoms of a non-metal or metalloid to those atoms.", "The values leave out spin–orbit coupling.", "The remaining notes are on the crystal's structure and ground state.", "Few compounds of Pa have been made, so a missing competing phase is likelier than usual.", "The gap in r²SCAN+rVV10 is typically 20 to 30% too narrow, by our tests.", "With spin–orbit coupling a gap in r²SCAN+rVV10 is usually too narrow, so it needn't be nearer the real one than the gap without."], "structure": {"cell": {"a": 5.242, "c": 26.787}, "sites": [["Rb", "4e", 0, 0, 0.1853], ["Ba", "2a", 0, 0, 0], ["Pa", "4e", 0, 0, 0.4012], ["S", "2b", 0, 0, 0.5], ["S", "4e", 0, 0, 0.3087], ["S", "8g", 0, 0.5, 0.0875]], "relaxed_in": "r²SCAN+rVV10", "starting_structure": "a calculated one from the Alexandria database"}, "values": {"mean_charges_e": {"Rb": 0.84, "Ba": 1.59, "Pa": 2.33, "S": -1.13}, "charges_of_unlike_sites_e": {"S1": -1.11, "S2": -1.1, "S3": -1.15}, "mean_basin_volumes_Å3": {"Rb": 30.3, "Ba": 28.5, "Pa": 18.4, "S": 33.7}}, "ground_state": {"method": "r²SCAN+rVV10", "program": "our DFT code", "energy_above_hull_meV_per_atom": 10, "magnetic_order": "none"}, "run_times": {"this_property": ["Our DFT code, r²SCAN+rVV10 single point with Bader charges (12 atoms, 100 k-points): 63 s on 4 vCPUs (Intel Xeon)."]}}